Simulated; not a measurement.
{"formula": "C20H32Cl2MnN4O12", "space_group": "P-1", "property": "band gap", "method": {"name": "HSE06, without phonons or spin–orbit coupling", "program": "dft", "known_error": "We have no test on such magnets, and in our tests on 44 magnetic insulators of 3d metals HSE06 missed the measured gap by 0.7 eV on average."}, "notes": ["Excitations within a partly filled d shell can absorb light far below this gap.", "Coordinates of k are in the reciprocal axes of the conventional cell.", "The remaining notes are on the crystal's structure and ground state.", "r²SCAN+rVV10 can choose the wrong magnetic order, or give one to a crystal that really has none."], "caution": "The crystal's structure or ground state is in some doubt; see the notes after the results.", "structure": {"cell": {"a": 6.396, "b": 10.254, "c": 10.401, "alpha": 84.79, "beta": 74.57, "gamma": 89.92}, "sites": [["N", "2i", 0.2074, 0.692, 0.5842], ["N", "2i", 0.3415, 0.0789, 0.3209], ["H", "2i", 0.1218, 0.593, 0.7743], ["H", "2i", 0.1387, 0.824, 0.7876], ["H", "2i", 0.1541, 0.7599, 0.9298], ["H", "2i", 0.1108, 0.7882, 0.1468], ["H", "2i", 0.1669, 0.3757, 0.693], ["H", "2i", 0.1751, 0.9119, 0.2076], ["H", "2i", 0.2084, 0.1993, 0.6171], ["H", "2i", 0.2184, 0.4037, 0.9443], ["H", "2i", 0.2611, -0.0104, 0.5138], ["H", "2i", 0.297, 0.7788, 0.3905], ["H", "2i", 0.315, 0.1847, 0.9305], ["H", "2i", 0.3437, 0.5674, 0.29], ["H", "2i", 0.4276, 0.0568, 0.8758], ["H", "2i", 0.3689, 0.3956, 0.2151], ["H", "2i", 0.413, 0.1757, 0.1318], ["H", "2i", 0.4613, 0.3747, 0.9233], ["Mn", "1a", 0, 0, 0], ["C", "2i", 0.1719, 0.5804, 0.6685], ["C", "2i", 0.1972, 0.4597, 0.6192], ["C", "2i", 0.2559, 0.2025, 0.5089], ["C", "2i", 0.2593, 0.448, 0.4812], ["C", "2i", 0.2695, 0.6847, 0.4497], ["C", "2i", 0.2834, 0.084, 0.4553], ["C", "2i", 0.2866, 0.3206, 0.4261], ["C", "2i", 0.295, 0.5656, 0.3979], ["C", "2i", 0.3443, 0.3104, 0.2875], ["C", "2i", 0.3704, 0.1903, 0.2372], ["O", "2i", 0.0612, 0.875, 0.172], ["O", "2i", 0.1165, 0.8401, 0.8831], ["O", "2i", 0.1829, 0.8065, 0.6295], ["O", "2i", 0.3203, 0.089, 0.952], ["O", "2i", 0.3319, 0.3487, 0.8978], ["O", "2i", 0.3711, 0.9644, 0.2721], ["Cl", "2i", 0.2087, 0.6027, 0.0604]], "relaxed_in": "r²SCAN+rVV10", "starting_structure": "a measured one from the Crystallography Open Database"}, "values": {"band_gap_eV": 2.51, "gap_type": "direct", "valence_top_at": "zone-boundary point k = (0, 0, 0.5)", "conduction_bottom_at": "zone-boundary point k = (0, 0, 0.5)", "least_direct_gap_eV": 2.51}, "ground_state": {"method": "r²SCAN+rVV10", "program": "dft", "energy_above_hull_meV_per_atom": 245, "band_gap_eV": 0.85, "magnetic_order": "ferromagnetic", "kind_of_order_is_decided_in_this_method": false}, "notes_on_the_results": {"notes": ["Both edges belong to the majority spin.", "The valence bands are as high at the zone-boundary point k = (0.5, 0, 0), to within 0.01 eV.", "The remaining notes are on the crystal's structure and ground state.", "Its volume ends 7% smaller and its cell's a ends 6% shorter than in the measured structure from which it began. The calculation leaves out thermal and zero-point expansion.", "The magnetic order is undecided, since the lowest states are too close to rank with confidence."]}, "run_times": {"this_property": ["HSE06 single point with band energies (71 atoms, 12 k-points, bands at 4 k-points, spin-polarised): 80 s on 32 vCPUs (Intel Xeon)."]}}